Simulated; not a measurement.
{"formula": "Cs4LiNp3O12", "space_group": "Immm", "property": "refractive index and optical absorption", "method": {"name": "r²SCAN by independent particles, moved to HSE06's gap, without excitons, local fields, phonons or spin–orbit coupling", "program": "dft", "known_error": "We have no test on magnets, and in our tests on 54 other crystals with direct gaps over 1.2 eV, it missed the refractive index measured below the gap by 3% on average."}, "notes": ["Spin–orbit coupling, which is left out, splits a partly filled f shell, and may change the gap and this spectrum markedly.", "The onsets share the error of HSE06's gap. We have no test on such magnets, and in our tests on four magnetic dioxides of actinides HSE06 missed the measured gap by 0.3 eV on average.", "Coordinates of k are in the reciprocal axes of the conventional cell.", "The remaining notes are on the crystal's structure and ground state.", "A partly filled 5f shell has several states in r²SCAN, and a calculation can end in one that is up to 0.1 eV per atom above the lowest, with another gap and another ranking of the magnetic orders. An order of the 5f electrons can distort a crystal far more here than it really does: in our tests it strained a cubic one by 3.5%.", "The ground state's moments on neptunium are the spins alone, without the orbital moments that spin–orbit coupling brings. The real moments on neptunium, and their order, may be quite different, or they may vanish.", "r²SCAN puts the filled 5f levels of neptunium too high and the empty ones too low, so the real gap may be much wider than r²SCAN's, as it was by 1.5 to 2 eV in our tests of three dioxides.", "The ground state's two gaps alone don't show whether spin–orbit coupling has inverted the bands.", "With spin–orbit coupling a gap in r²SCAN is usually too narrow, unless the bands are inverted, so it needn't be nearer the real one than the gap without.", "r²SCAN can choose the wrong magnetic order, or give one to a crystal that really has none."], "caution": "Some of these results are doubtful; see the notes after them.", "structure": {"cell": {"a": 8.774, "b": 8.827, "c": 8.924}, "sites": [["Cs", "8k", 0.25, 0.25, 0.25], ["Li", "2a", 0, 0, 0], ["Np", "2b", 0, 0.5, 0.5], ["Np", "2c", 0.5, 0.5, 0], ["Np", "2d", 0.5, 0, 0.5], ["O", "4e", 0.2859, 0, 0], ["O", "4f", 0.2572, 0.5, 0], ["O", "4g", 0, 0.2881, 0], ["O", "4h", 0, 0.266, 0.5], ["O", "4i", 0, 0, 0.2907], ["O", "4j", 0.5, 0, 0.2748]], "relaxed_in": "r²SCAN", "starting_structure": "a calculated one from the Alexandria database"}, "values": {"refractive_index_at_long_wavelengths": 1.97, "electronic_permittivity": 3.9, "refractive_index_at_589_nm": 2.02, "refractive_index_at_589_nm_by_polarisation": {"along a": 2.04, "along b": 2.02, "along c": 2.01}, "birefringence_at_long_wavelengths": 0.029, "birefringence_at_589_nm": 0.035, "abbe_number": 26, "onset_of_direct_absorption_at_1_per_μm_eV": 3.72, "onset_above_band_gap_eV": 0.93, "onset_of_direct_absorption_at_10_per_μm_eV": 4.5, "direct_absorption_at_589_nm_per_μm": 0, "efficiency_of_an_ideal_solar_cell_0.5_μm_thick_by_direct_absorption_percent": 0.4}, "ground_state": {"method": "r²SCAN", "program": "dft", "energy_above_hull_meV_per_atom": 50, "magnetic_order": "ferrimagnetic"}, "notes_on_the_results": {"notes": ["Every transition is moved up by 2.37 eV, which makes the least direct gap 2.86 eV, as in HSE06. The band gap in HSE06 is 2.79 eV, and without phonons nothing is absorbed between the two.", "The transition across r²SCAN's least direct gap, at the zone-boundary point k = (0, 0, 1), is forbidden or nearly so: its Kane energy 2|p|²/m is under 0.01 eV. The first transition at that point whose mean Kane energy is 1 eV or more lies 1.81 eV higher.", "Direct absorption that is under 1 per μm, but can still matter in a thick piece, begins at the least direct gap of 2.86 eV.", "Some polarisation reaches 1 per μm at 3.70 eV, but from 3.97 to 4.16 eV none does, and only at 4.21 eV do they all. By axis, it is first reached at 4.16 eV along a, 3.70 eV along b and 3.70 eV along c. In between, the strongest absorption falls back to 0.15 per μm, at 4.04 eV.", "Up to 10 eV, the mean ε₂, smoothed by 0.1 eV, has peaks of 3.0 at 4.8 eV, 2.5 at 6.1 eV, 2.8 at 7.1 eV and 3.6 at 8.4 eV.", "Sunlight (AM1.5G) offers 3.2 mA/cm² above the band gap of 2.79 eV, of which a film 500 nm thick on a mirror, with no reflection at its front, absorbs 0.2 by direct transitions. With only the radiative loss of a perfect absorber with that gap, a film's efficiency would be 0.4%. That is as uncertain as the absorption near the edge.", "The shift exceeds the gap that it corrects, so the strength of the absorption near the edge is uncertain. Where that absorption is strong, the index is uncertain too, even at long wavelengths. In a magnet one shift for all transitions is crude, and those within an ion's own shell, which colour many such crystals, are missing. With Np, spin–orbit coupling could lower the edge by anything from almost nothing to about 1.2 eV, and no value from this spectrum is corrected for that. If p, d or f levels of Np form a band edge, spin–orbit coupling mixes them, which can brighten a weak or forbidden transition, though not one that parity forbids, and can shrink the spread between polarisations. r²SCAN misplaces the f levels of Np, so the transitions from or to them are unreliable.", "A weaker band lies below the main absorption, and the onset at 1 per μm may be either's.", "The remaining notes are on the crystal's structure and ground state.", "The crystal's relaxation began in space group Im-3m with 20 atoms in the primitive cell, and didn't keep that symmetry.", "Its opposed Np moments are equal, as in an antiferromagnet, and it counts as ferrimagnetic only because no symmetry relates their sites."]}, "run_times": {"this_property": ["HSE06 single point with band energies, 2 runs (20 atoms, 3×3×3 k-mesh, bands at 5 k-points, spin-polarised): 6.9 to 8.3 min each on 16 vCPUs (Intel Xeon).", "PBEsol+U single point, 2 runs (20 atoms, 2×2×2 k-mesh, spin-polarised): 22 s each on 4 vCPUs (Intel Xeon).", "PBEsol+U search for the lowest filling of the orbitals (20 atoms, 2×2×2 k-mesh, spin-polarised, light settings): 1.8 min on 4 vCPUs (Intel Xeon).", "r²SCAN single point with independent-particle optics, 2 runs (20 atoms, 108 k-points, spin-polarised): 44 s (1 k-point for the optics, 60 empty bands) and 12 min (106 empty bands, k·p interpolation between the k-points) on 16 vCPUs (Intel Xeon).", "Together these used 7.7 vCPU-hours."]}}